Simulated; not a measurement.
{"material": "amorphous SiO₂/largely crystalline HfO₂ with an oxide layer of 75% Ho and 25% Gd", "family": "dipole layers between amorphous silica and largely crystalline hafnia", "design": {"dopant": "Ho", "codopant": "Gd", "share": 25}, "added_cations_1e14_per_cm2": {"Gd": 1.81, "Ho": 5.44}, "method": "Learned potentials made this structure. NEP89 quenched the two films, and PET-MAD relaxed them, and then, with every mass set to 25 u, melted the middle of the stack at 5000 K, held it at 3200 K for 4.5 ps, cooled it to 1400 K in 9 ps and then to 100 K, and relaxed it. r²SCAN in VASP at 420 eV (PAW, Γ point, dipole correction) then relaxed it for up to 12 steps, towards 0.12 eV/Å. Atoms tagged 0 stayed where the potentials put them, and those tagged 2 moved as one body. A threshold shift is the vacuum step of a blank, which is the same stack with a layer of HfO₂, less this stack's. The learned potential is poor for open 4f shells, so it melted Y in place of Gd, and only the DFT relaxation tells the two apart. There Gd is trivalent, with its 4f electrons held in the core, so their levels are left out of the gap. The learned potential is poor for open 4f shells, so it melted Y in place of Ho, and only the DFT relaxation tells the two apart. There Ho is trivalent, with its 4f electrons held in the core, so their levels are left out of the gap. Our DFT code has no PAW file of Eu, Gd or Yb with 4f in the core, so VASP calculated these cells. The undoped ones are our DFT code's.", "check_against_measurements": "This method missed its check: for six elements, differences between mean shifts were 0.32 V off, where 0.25 was allowed and predicting no change gives 0.44. That supports a large change's direction, and not its size. The other quantities are unchecked. Measured with Gd alone, in other stacks: about −0.35 V from a cap of unknown dose, though +0.11 V without the gate's silicon overlayer (Caraveo-Frescas et al., Applied Physics Letters, 2012). No measured shift was compared for Ho.", "limits": "There is no silicon channel, gate metal or fixed charge, and the layer was put at the interface by hand. The potentials have no explicit long-range electrostatics. PET-MAD's energies favour large dipoles more than r²SCAN's do, so it probably exaggerates differences between layers. The slab's free faces can set its gap. The melt's height is fixed by an assumed volume for each oxide, which the added thickness mostly repeats.", "note": "This is one small glass. Its step scatters from glass to glass by 0.6 to 1.2 V, depending on the layer, so only the mean of many is a prediction. A state's shares are of its weight inside VASP's PAW spheres, and another division would give other shares.", "caution": "Some of these results are doubtful; see the notes after them.", "zero_of_the_shifts": "The blank only adds HfO₂ to HfO₂, which should shift nothing, yet its vacuum step lies 0.26 ± 0.05 V from that of the stack with no layer, for an unknown cause. So the zero of these shifts is unsure by about that much, and those from the blank were mostly more negative than the measured ones. This layer's mean shift is negative from the blank and positive from the stack with no layer, so the calculation doesn't show which way it moves a threshold.", "threshold_shift_of_all_cells_V": {"mean": -0.245, "standard_error": 0.076, "cells": 127, "mean_from_the_stack_with_no_layer": 0.015}, "r2SCAN": {"vacuum_step_hafnia_less_silica_eV": -1.771, "slab_gap_eV": 3.717, "highest_filled_state_shares": {"O": 0.94, "Si": 0.01, "Hf": 0.0, "Ho": 0.01, "Gd": 0.04}, "lowest_empty_state_shares": {"O": 0.12, "Si": 0.0, "Hf": 0.87, "Ho": 0.01, "Gd": 0.0}, "threshold_shift_V": 0.476, "largest_force_left_eV_per_angstrom": 0.334, "dopants": {"Gd": {"effective_coordination_number": 4.14, "oxygen_bond_angstrom": 2.203, "share_of_its_oxygens_on_Si": 0.9, "share_of_its_oxygens_on_Hf": 0.2}, "Ho": {"effective_coordination_number": 4.89, "oxygen_bond_angstrom": 2.219, "share_of_its_oxygens_on_Si": 0.59, "share_of_its_oxygens_on_Hf": 0.55}}, "Si_O_Si_bridges": 37, "oxygens_on_one_Si": 22, "O_O_bonds": 0}, "structure_from_the_learned_potentials": {"cell_angstrom": [10.5, 10.5, 29.0], "elements": "O O Si O O O O Si O O O Si O O O Si O Si Si O O O O O O O Si O Si Si O O O Si O O Si O Si O Si O O O O Si O O Si O Si O O O O Si O O Si O O Si Si O O Si Si O Si Si O O O O Hf O O O O O O O O O Hf Hf O Hf Hf O O Hf O Hf O O O Hf O Hf Hf O O O O O O Hf Hf O O O Hf Hf O O Hf O Hf O O Hf O O O Hf O O O O Hf Hf O Hf O O O Hf O O O O Hf Hf Ho O Ho Ho Gd Gd O O O O Ho Ho O Ho O O O O O O", "tags": "10001001100001100100101100100110101011111001100111110011100001001111001122121112221222121112211211212121222122111212121122221221111222112111212111111111111111111111", "positions_angstrom": [[6.497, 9.167, 9.796], [10.329, 9.98, 5.336], [3.38, 1.358, 6.039], [6.757, 5.049, 8.233], [0.521, 9.447, 10.006], [6.169, 8.656, 5.536], [4.841, 9.188, 7.718], [2.112, 6.316, 12.948], [2.158, 9.441, 17.171], [3.032, 5.545, 5.111], [8.821, 7.913, 5.412], [7.364, 7.682, 6.08], [7.902, 3.769, 6.264], [8.546, 7.471, 10.101], [2.683, 0.247, 12.647], [0.332, 0.782, 6.155], [10.494, 8.426, 7.444], [4.11, 2.1, 9.065], [10.331, 9.633, 8.534], [9.469, 2.91, 8.26], [9.094, 4.439, 10.41], [4.723, 3.605, 8.86], [2.786, 6.722, 11.508], [5.128, 0.735, 9.496], [10.488, 4.592, 6.556], [1.016, 7.548, 5.146], [10.179, 3.541, 9.608], [3.54, 8.05, 5.774], [9.413, 3.357, 6.7], [4.232, 7.215, 10.9], [7.812, 2.358, 11.46], [0.295, 0.471, 7.758], [0.237, 2.372, 10.529], [10.304, 8.426, 5.814], [3.988, 8.713, 10.155], [1.853, 0.997, 5.719], [10.089, 10.004, 15.448], [4.758, 6.162, 9.744], [3.855, 0.836, 13.558], [1.149, 1.638, 18.242], [7.92, 9.127, 13.695], [9.912, 2.078, 5.832], [6.963, 6.157, 5.776], [6.454, 4.458, 10.785], [0.83, 4.599, 9.029], [3.625, 4.202, 5.877], [1.872, 6.428, 7.277], [10.365, 0.986, 16.03], [7.83, 8.473, 9.104], [2.683, 4.822, 13.422], [5.672, 4.831, 9.438], [7.247, 8.715, 17.012], [3.558, 1.579, 7.646], [3.666, 2.724, 5.188], [9.686, 3.995, 16.123], [5.019, 9.578, 9.246], [0.518, 6.467, 12.778], [4.324, 0.111, 5.572], [2.386, 6.914, 5.793], [5.187, 4.408, 6.245], [7.48, 7.823, 7.679], [7.898, 3.959, 11.418], [4.714, 9.126, 6.117], [2.556, 3.998, 7.101], [8.149, 4.65, 12.848], [3.081, 3.81, 14.632], [0.624, 4.676, 16.437], [8.658, 10.181, 14.711], [6.7, 4.818, 6.622], [1.29, 4.928, 7.512], [0.397, 6.125, 15.722], [8.735, 9.806, 8.84], [6.386, 5.771, 23.824], [1.136, 8.525, 22.064], [2.559, 3.129, 18.625], [1.127, 5.798, 21.873], [2.914, 9.668, 20.008], [4.505, 4.161, 15.333], [8.372, 0.313, 18.128], [4.64, 8.527, 22.052], [4.638, 0.552, 21.867], [6.386, 0.521, 23.82], [6.93, 4.384, 17.478], [2.883, 5.773, 23.818], [9.888, 9.645, 22.362], [8.134, 1.808, 23.457], [2.721, 4.469, 20.24], [8.134, 7.057, 23.454], [3.528, 8.236, 18.194], [3.668, 2.062, 17.281], [2.589, 6.902, 17.089], [4.636, 1.81, 23.451], [4.634, 3.276, 22.062], [4.711, 0.577, 19.706], [6.328, 4.683, 20.259], [9.885, 8.21, 23.889], [3.055, 2.058, 10.216], [7.828, 1.081, 19.805], [6.383, 8.213, 23.876], [4.488, 5.584, 19.78], [4.635, 7.062, 23.446], [0.952, 9.629, 14.646], [6.383, 2.962, 23.886], [2.969, 1.748, 20.02], [1.131, 3.273, 22.061], [9.883, 5.768, 23.824], [8.142, 8.522, 22.064], [6.584, 6.86, 17.126], [9.881, 4.392, 22.354], [9.882, 2.96, 23.882], [6.424, 10.045, 20.264], [9.91, 4.823, 20.226], [8.069, 4.741, 19.314], [2.882, 4.393, 22.354], [9.941, 10.137, 20.15], [2.889, 8.212, 23.875], [5.8, 9.971, 16.207], [9.889, 0.52, 23.833], [1.316, 0.366, 19.765], [8.143, 6.568, 18.42], [2.883, 2.962, 23.881], [2.888, 9.645, 22.35], [8.141, 0.546, 21.876], [4.637, 5.797, 21.869], [6.46, 1.54, 16.302], [1.134, 1.809, 23.453], [2.89, 0.521, 23.818], [8.612, 2.797, 19.003], [2.697, 7.281, 14.169], [5.245, 1.06, 12.819], [5.382, 3.197, 16.919], [6.386, 4.394, 22.356], [8.132, 3.269, 22.062], [1.132, 7.059, 23.453], [2.952, 6.963, 19.748], [4.766, 10.012, 17.982], [8.133, 5.796, 21.872], [1.074, 5.986, 19.731], [1.088, 4.646, 18.025], [5.26, 7.044, 18.675], [1.131, 0.55, 21.872], [10.068, 8.726, 16.481], [6.392, 9.645, 22.351], [1.491, 7.888, 15.822], [6.718, 0.65, 11.378], [6.406, 9.075, 14.283], [5.099, 7.19, 14.232], [9.848, 7.998, 11.62], [8.898, 5.699, 14.449], [1.566, 0.814, 10.921], [5.232, 7.371, 12.127], [6.042, 1.933, 19.214], [1.851, 3.8, 15.75], [4.872, 8.039, 16.299], [8.652, 2.118, 16.882], [2.152, 0.862, 16.136], [8.165, 9.679, 12.186], [9.06, 8.667, 18.457], [6.87, 6.255, 15.249], [0.282, 7.578, 19.12], [4.246, 4.314, 18.237], [4.082, 0.048, 15.019], [8.765, 7.742, 13.633], [3.096, 2.234, 14.209]]}, "structure_after_r2SCAN": {"cell_angstrom": [10.5, 10.5, 29.0], "elements": "O O Si O O O O Si O O O Si O O O Si O Si Si O O O O O O O Si O Si Si O O O Si O O Si O Si O Si O O O O Si O O Si O Si O O O O Si O O Si O O Si Si O O Si Si O Si Si O O O O Hf O O O O O O O O O Hf Hf O Hf Hf O O Hf O Hf O O O Hf O Hf Hf O O O O O O Hf Hf O O O Hf Hf O O Hf O Hf O O Hf O O O Hf O O O O Hf Hf O Hf O O O Hf O O O O Hf Hf Ho O Ho Ho Gd Gd O O O O Ho Ho O Ho O O O O O O", "tags": "10001001100001100100101100100110101011111001100111110011100001001111001122121112221222121112211211212121222122111212121122221221111222112111212111111111111111111111", "positions_angstrom": [[6.481, 9.171, 9.773], [10.329, 9.98, 5.336], [3.38, 1.358, 6.039], [6.757, 5.049, 8.233], [0.541, 9.456, 9.988], [6.169, 8.656, 5.536], [4.841, 9.188, 7.718], [2.099, 6.333, 12.742], [2.284, 9.56, 16.623], [3.032, 5.545, 5.111], [8.821, 7.913, 5.412], [7.364, 7.682, 6.08], [7.902, 3.769, 6.264], [8.608, 7.546, 10.126], [2.832, 0.278, 12.559], [0.332, 0.782, 6.155], [10.494, 8.426, 7.444], [4.086, 2.116, 9.061], [10.331, 9.633, 8.534], [9.469, 2.91, 8.26], [9.042, 4.568, 10.316], [4.723, 3.605, 8.86], [2.688, 6.735, 11.275], [5.113, 0.754, 9.47], [10.488, 4.592, 6.556], [1.016, 7.548, 5.146], [10.142, 3.612, 9.6], [3.54, 8.05, 5.774], [9.413, 3.357, 6.7], [4.147, 7.227, 10.711], [7.755, 2.426, 11.057], [0.295, 0.471, 7.758], [0.193, 2.505, 10.6], [10.304, 8.426, 5.814], [3.922, 8.759, 10.081], [1.853, 0.997, 5.719], [10.114, 10.044, 15.023], [4.668, 6.197, 9.545], [4.002, 0.968, 13.377], [1.222, 1.83, 17.844], [7.908, 9.217, 13.476], [9.912, 2.078, 5.832], [6.963, 6.157, 5.776], [6.387, 4.634, 10.782], [0.828, 4.621, 9.026], [3.625, 4.202, 5.877], [1.872, 6.428, 7.277], [10.554, 1.023, 15.531], [7.834, 8.481, 9.102], [2.758, 4.895, 13.253], [5.626, 4.875, 9.39], [7.352, 8.809, 16.67], [3.558, 1.579, 7.646], [3.666, 2.724, 5.188], [9.808, 4.038, 15.836], [5.004, 9.606, 9.228], [0.492, 6.428, 12.641], [4.324, 0.111, 5.572], [2.386, 6.914, 5.793], [5.187, 4.408, 6.245], [7.48, 7.823, 7.679], [7.835, 4.012, 11.268], [4.714, 9.126, 6.117], [2.556, 3.998, 7.101], [8.118, 4.464, 12.786], [3.211, 3.901, 14.449], [0.708, 4.773, 16.17], [8.552, 10.274, 14.574], [6.7, 4.818, 6.622], [1.29, 4.928, 7.512], [0.47, 6.211, 15.466], [8.729, 9.822, 8.815], [6.429, 6.058, 23.434], [1.179, 8.812, 21.673], [2.63, 3.358, 18.286], [1.171, 6.084, 21.482], [2.943, 9.945, 19.588], [4.63, 4.186, 15.155], [8.457, 0.417, 17.727], [4.683, 8.814, 21.662], [4.682, 0.838, 21.476], [6.429, 0.808, 23.429], [7.089, 4.465, 17.138], [2.927, 6.059, 23.428], [9.932, 9.932, 21.971], [8.177, 2.094, 23.066], [2.774, 4.714, 19.878], [8.178, 7.343, 23.064], [3.616, 8.391, 17.767], [3.809, 2.106, 17.154], [2.662, 7.025, 16.727], [4.679, 2.096, 23.06], [4.678, 3.562, 21.671], [4.724, 0.838, 19.265], [6.408, 4.904, 19.872], [9.929, 8.496, 23.498], [3.002, 2.059, 10.184], [7.927, 1.21, 19.395], [6.427, 8.499, 23.485], [4.555, 5.786, 19.422], [4.679, 7.348, 23.055], [0.659, 9.396, 13.963], [6.427, 3.249, 23.495], [2.962, 2.006, 19.714], [1.175, 3.559, 21.67], [9.926, 6.054, 23.434], [8.185, 8.808, 21.673], [6.646, 7.004, 16.821], [9.924, 4.678, 21.964], [9.926, 3.247, 23.491], [6.43, 10.338, 19.89], [9.969, 5.046, 19.859], [8.158, 4.864, 18.933], [2.925, 4.68, 21.964], [9.942, 10.413, 19.786], [2.932, 8.498, 23.485], [5.941, 10.114, 15.9], [9.932, 0.806, 23.442], [1.349, 0.632, 19.417], [8.241, 6.684, 18.055], [2.926, 3.248, 23.49], [2.932, 9.931, 21.96], [8.184, 0.833, 21.486], [4.68, 6.083, 21.478], [6.617, 1.64, 15.985], [1.177, 2.095, 23.062], [2.933, 0.807, 23.427], [8.727, 2.903, 18.626], [2.73, 7.36, 13.883], [5.377, 1.251, 12.638], [5.557, 3.23, 16.759], [6.429, 4.68, 21.965], [8.175, 3.555, 21.671], [1.176, 7.345, 23.062], [3.026, 7.171, 19.344], [4.876, 10.146, 17.645], [8.176, 6.083, 21.482], [1.154, 6.22, 19.378], [1.136, 4.824, 17.753], [5.338, 7.222, 18.341], [1.174, 0.836, 21.482], [10.191, 8.888, 16.193], [6.435, 9.931, 21.96], [1.524, 7.985, 15.463], [6.764, 0.71, 11.177], [6.365, 9.155, 13.96], [5.107, 7.265, 13.993], [9.968, 8.121, 11.577], [8.909, 5.74, 14.22], [1.47, 0.871, 10.975], [5.172, 7.303, 11.921], [6.115, 2.139, 18.71], [1.999, 3.878, 15.608], [4.956, 8.174, 16.017], [8.819, 2.147, 16.469], [2.299, 1.068, 15.883], [8.257, 9.824, 12.017], [9.137, 8.797, 18.094], [6.85, 6.346, 14.968], [0.376, 7.825, 18.798], [4.345, 4.452, 17.935], [4.24, 0.239, 14.848], [8.723, 7.819, 13.438], [3.169, 2.336, 13.996]]}, "notes_on_the_results": {"known_limit": "Where our DFT code holds a lanthanide's 4f shell in the core, it uses pslibrary's PAW files with an added f projector. That projector was set by agreement with VASP, so a repeat in VASP isn't wholly independent. "}, "run_times": ["melt and quench of 2 cells with the learned potential PET-MAD, 64 runs (164 atoms): 2,476 to 5,236 s each on 4 vCPUs (AMD EPYC, Intel Xeon).", "r²SCAN relaxation in VASP, 128 runs (164 atoms): 1,748 to 6,874 s each on 16 vCPUs (AMD EPYC, Intel Xeon).", "HSE06 single point in VASP, 4 runs (164 atoms): 1,313 to 2,103 s each on 16 vCPUs (AMD EPYC, Intel Xeon)."]}